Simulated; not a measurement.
{"formula": "KGeH3", "space_group": "P2_1/m", "property": "point defect", "of": {"defect": "K on Ge's site"}, "method": {"name": "r²SCAN supercell at one k-point, searched from several starting structures in PBEsol, corrected for its size, and set against HSE06's band edges", "program": "VASP 6.6.1, with our DFT code for the band edges and the permittivity, and pydefect 0.10.1 for the correction"}, "notes": ["Charges from +3 to −1 were calculated, in a supercell of 60 atoms whose images lie 10.7 Å apart. There, at one mean-value k-point, away from Γ, VASP relaxed 16 defect structures with PBEsol, and then, with r²SCAN, the best at each charge that the defect held. A relaxation stops, often at its first step in the second functional, once it is predicted to gain under 4 meV more in the first or 8 meV in the second, and that gain is counted. One that runs out of steps may have up to 50 meV left. The size correction (after Kumagai and Oba) uses a static permittivity of 5.8 to 7.5 by axis.", "This K has no valence electron left to give once the defect's charge is −1, so at +1 and +3 the further holes are on the host's atoms. Only the nearest neighbours are listed, so longer bonds may be left out.", "The remaining notes are on the crystal's structure and ground state.", "The gap in r²SCAN is typically 20 to 30% too narrow, by our tests."], "caution": "Some of these results are doubtful; see the notes after them.", "structure": {"cell": {"a": 4.789, "b": 5.369, "c": 6.956, "beta": 110.13}, "sites": [["K", "2e", 0.1412, 0.25, 0.2529], ["Ge", "2e", 0.3817, 0.25, 0.8195], ["H", "2e", 0.7221, 0.25, 0.8363], ["H", "4f", 0.3018, 0.0346, 0.649]], "relaxed_in": "r²SCAN", "starting_structure": "a calculated one, made by putting other elements into a structure from the Materials Project or the Crystallography Open Database and relaxing it with the learned potential PET-OMat"}, "values": {"stable_charges": null, "transition_levels": null, "formation_energy_with_fermi_level_at_valence_band_top_eV": null, "formation_energy_with_fermi_level_in_mid_gap_eV": null}, "ground_state": {"method": "r²SCAN", "program": "our DFT code", "energy_above_hull_meV_per_atom": 0, "magnetic_order": "none"}, "notes_on_the_results": {"notes": ["The band edges are HSE06's, by our DFT code, 3.1 eV apart. Aligned by the mean electrostatic potential, HSE06's valence-band top lies 0.22 eV below r²SCAN's, and its conduction-band bottom 0.28 eV above r²SCAN's, whose gap is 2.61 eV with the supercell's settings. Unless it is said below, a deep level stays put while those edges move, so its depth changes by that edge's shift.", "The defect's levels aren't settled, since at a charge of +3 and +2 the whole cell rearranged. Started from the same rearrangement, the perfect supercell gains nothing that matters in PBEsol, so the rearrangement is the defect's own, and reaches too far for this cell.", "The study goes on without counting those runs of the defect, so none of the numbers below is settled. That leaves no calculated state at a charge of +2, though one there may be stable. It may lie far lower, so any formation energy below may be far too high, and any charge beyond those that were calculated is a guess. As the Fermi level rises through the gap, the defect's charge goes from +3 to +1, then −1. (+3/+1) isn't settled: at a charge of +2, a state that holds its electron may be missing. Whatever that state's energy, the charges +3 and +1 cross 0.41 eV above the valence-band top and 2.70 eV below the conduction-band bottom. The charge of +1 may not be stable at all, since the state at a charge of +2 may lie lower. (+1/−1) lies 2.19 eV above the valence-band top and 0.92 eV below the conduction-band bottom. It takes more than one electron at once (negative U), and there the charge 0 lies 0.19 eV higher with its electron self-trapped (and its self-interaction taken out). A missing state could only deepen the acceptor level.", "At a charge of −1, it has 4 H at 2.51 to 2.87 Å, where Ge had 3 H at 1.60 Å, and lies 0.3 Å off the site, and 3 H atoms have moved 0.7 to 0.8 Å away from the defect's site. At a charge of +1, it has 4 H at 2.41 to 2.84 Å, where Ge had 3 H at 1.60 Å, and lies 0.7 Å off the site, and one H atom has moved 2.1 Å off its site, and two H have formed a bond of 0.78 Å. At a charge of +3, it has 4 H at 2.46 to 2.83 Å, where Ge had 3 H at 1.60 Å (of which 2 H are now 3.39 to 4.90 Å away), and lies 0.3 Å off the site, and 2 H atoms have moved 2.7 to 3.0 Å off their sites, and two H have formed a bond of 0.78 Å.", "Formation energy, not settled: 1.28 eV with the Fermi level in mid-gap (−1.09 eV at the valence-band top and 0.99 eV at the conduction-band bottom), with chemical potentials, counted from the elements at 0 K, of −0.49 eV for K and −0.13 eV for Ge, in equilibrium with solid KH from the Materials Project and solid KGeH (structure by analogy). By these energies the crystal can't form from H₂ at 1000 K and 1 bar (−0.71 eV for H), so the growth that needs the least of that gas is taken, whether or not it is the best. Under the conditions that favour it least, it costs 0.26 eV more. Where the energy is below zero, the defect would form until it had moved the Fermi level.", "At a charge of +3, +2 and +1 at least one starting structure didn't settle, or rearranged the whole cell, and is left out.", "These further numbers aren't settled. States at a charge of +3 and +2 aren't counted, since the whole cell rearranged. If they are counted, then by r²SCAN's own states, at +3, +2, +1, 0 and −1, without the trapped one, (+3/+1) lies 0.84 eV above the valence-band top, the metastable (+3/+2) lies 0.81 eV below the conduction-band bottom and the uncounted state at a charge of +2 misses being stable by 1.46 eV. The distortion that traps the electron costs 0.55 eV, so that its light would peak at 1.83 eV.", "Another form of this crystal is 3 meV per atom lower, so this one may be unstable to a distortion that this supercell can't hold."], "on_the_method": {"known_error": "This sort of defect wasn't checked systematically, but donors' levels deeper than 0.1 eV were 0.4 eV from measured ones on average, and anion vacancies' 0.6 eV; formation energies were 0.5 eV off for Schottky and Frenkel pairs, nearly all in halides, and a like calculation of neutral oxygen vacancies was 0.8 eV off."}}, "run_times": {"this_property": ["Our DFT code, r²SCAN single point, 2 runs (10 atoms): 7 s (60 k-points) and 13 s (216 k-points) on 4 vCPUs (Intel Xeon).", "Our DFT code, HSE06 single point (10 atoms, 60 k-points): 35 s on 16 vCPUs (Intel Xeon).", "Our DFT code, r²SCAN single point with band energies (10 atoms, 126 k-points, bands at 4 k-points): 11 s on 4 vCPUs (Intel Xeon).", "Our DFT code, r²SCAN DFPT Γ-point phonons, permittivity and Born charges with their ground state (10 atoms, 90 k-points, further k-points of its own for the field's response): 31 s on 16 vCPUs (Intel Xeon).", "pydefect, finite-size charge corrections, 22 runs: 2 to 3 s each on 4 vCPUs, summing to 46 s.", "Its runs, timed or not, include those on the perfect crystal, and any on an element, but not those behind its hull of competing phases."]}}